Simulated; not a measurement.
{"formula": "Sr6Ta2O11", "space_group": "P1", "property": "piezoelectric response", "method": {"name": "r²SCAN, from the Berry phases and stresses of strained cells, the Born charges and the vibrations at Γ, at 0 K", "program": "dft", "known_error": "In our tests of r²SCAN on three crystals like wurtzite, d₃₃ was 2 to 20% from the measured one, and a soft crystal's coefficients, or those whose electrons' and atoms' parts largely cancel, can be much further off."}, "notes": ["The coefficients are the independent ones of one domain, in Voigt's notation, with x along a and y in the plane of a and b. e is for a held strain, and d for a free crystal. Both change sign in the inverted crystal.", "The values leave out spin–orbit coupling.", "The remaining notes are on the crystal's structure and ground state.", "In a wide-gap oxide of Ti, V, Nb, Ta, Mo or W, the gap in r²SCAN is typically 0 to 15% below the measured edge of absorption, by our tests."], "structure": {"cell": {"a": 5.954, "b": 5.966, "c": 19.298, "alpha": 81.73, "beta": 82.44, "gamma": 60.07}, "sites": [["Sr", "1a", 0, 0, 0], ["Sr", "1a", 0.0256, 0.0806, 0.8167], ["Sr", "1a", 0.1771, 0.2619, 0.4031], ["Sr", "1a", 0.227, 0.3584, 0.2198], ["Sr", "1a", 0.3083, 0.3153, 0.031], ["Sr", "1a", 0.3883, 0.4431, 0.6894], ["Sr", "1a", 0.4731, 0.588, 0.5004], ["Sr", "1a", 0.5251, 0.634, 0.318], ["Sr", "1a", 0.6629, 0.7177, 0.9021], ["Sr", "1a", 0.6915, 0.7953, 0.7196], ["Sr", "1a", 0.8275, 0.8898, 0.53], ["Sr", "1a", 0.8763, 0.0434, 0.1891], ["Ta", "1a", 0.0281, 0.2448, 0.6099], ["Ta", "1a", 0.3413, 0.3997, 0.8602], ["Ta", "1a", 0.6735, 0.6795, 0.1099], ["Ta", "1a", 0.8482, 0.9567, 0.3596], ["O", "1a", 0.004, 0.6796, 0.1099], ["O", "1a", 0.0535, 0.5185, 0.796], ["O", "1a", 0.0815, 0.0699, 0.2971], ["O", "1a", 0.0965, 0.6712, 0.9241], ["O", "1a", 0.1481, 0.7036, 0.4169], ["O", "1a", 0.1602, 0.061, 0.5296], ["O", "1a", 0.1858, 0.4721, 0.5815], ["O", "1a", 0.2167, 0.1076, 0.6906], ["O", "1a", 0.2324, 0.1551, 0.9129], ["O", "1a", 0.4445, 0.6447, 0.8031], ["O", "1a", 0.4839, 0.8052, 0.0295], ["O", "1a", 0.5164, 0.0378, 0.1381], ["O", "1a", 0.5402, 0.5542, 0.1903], ["O", "1a", 0.5434, 0.2004, 0.3057], ["O", "1a", 0.5893, 0.1205, 0.7991], ["O", "1a", 0.6265, 0.2902, 0.925], ["O", "1a", 0.6256, 0.8415, 0.4226], ["O", "1a", 0.6985, 0.5753, 0.6103], ["O", "1a", 0.7523, 0.239, 0.4221], ["O", "1a", 0.8009, 0.0872, 0.6374], ["O", "1a", 0.8986, 0.3212, 0.0817], ["O", "1a", 0.9287, 0.6892, 0.2947]], "relaxed_in": "r²SCAN", "starting_structure": "a guess, made by putting other elements into another crystal's structure, and relaxing or resizing it with learned potentials"}, "values": {"largest_longitudinal_e_C_per_m2": 0.19, "largest_longitudinal_d_pC_per_N": 1.9, "largest_shear_d_pC_per_N": 4.2, "size_of_hydrostatic_d_pC_per_N": 0.2, "largest_longitudinal_g_mV_m_per_N": 14.4, "largest_thickness_coupling_k2_percent": 0.2, "largest_shear_thickness_coupling_k2_percent": 0.6, "largest_clamped_film_e31f_C_per_m2": 0.23, "largest_harvesting_figure_GPa": 0.37, "e_C_per_m2": {"e11": -0.14, "e12": 0.11, "e13": 0.06, "e14": -0.01, "e15": -0.02, "e16": -0.1, "e21": 0.04, "e22": -0.17, "e23": 0.08, "e24": -0.01, "e25": -0.09, "e26": -0.03, "e31": -0.03, "e32": 0.04, "e33": -0.03, "e34": 0.01, "e35": 0.04, "e36": -0.03}, "d_pC_per_N": {"d11": -1.6, "d12": 1.3, "d13": 0.4, "d14": -0.3, "d15": -0.5, "d16": -2.3, "d21": 0.7, "d22": -1.5, "d23": 0.6, "d24": 0.0, "d25": -1.8, "d26": -0.5, "d31": -0.3, "d32": 0.5, "d33": -0.2, "d34": 0.1, "d35": 0.9, "d36": -0.6}}, "ground_state": {"method": "r²SCAN", "program": "dft", "energy_above_hull_meV_per_atom": 0, "magnetic_order": "none"}, "notes_on_the_results": {"notes": ["Elastic constants, with the atoms free and no field: C₁₁ = 155, C₁₂ = 67.4, C₁₃ = 62.8, C₂₂ = 163, C₂₃ = 63.4, C₃₃ = 204, C₄₄ = 52.4, C₅₅ = 47.4 and C₆₆ = 45.6 GPa, among others.", "The longitudinal e is largest in size along (x, y, z) = (0.91, 0.38, 0.17), at −0.19 C/m². Of that, −0.06 comes from the electrons with the atoms held, and −0.13 from the atoms' shifts, to which the vibration at 310 cm⁻¹ (84% O and 11% Ta, by kinetic energy) gives −0.10.", "A plate's most nearly longitudinal thickness vibration has a coupling k² of up to 0.2%, with the plate's normal along (x, y, z) = (0.94, 0.30, 0.16). Along it, the static permittivity with the cell held is 15.2, and the stiffness against stretching is 161 GPa. A shear thickness vibration's k² is up to 0.6%, with the normal along (x, y, z) = (0.86, −0.49, 0.12). Its motion is along (x, y, z) = (0.49, 0.86, −0.16), with an e of 0.18 C/m² in size and a stiffness at zero field of 43.8 GPa. The static permittivity along that normal is 14.8.", "In a film that its substrate holds in the plane, the transverse coefficient e₃₁,f, which is the charge on its faces for a stretch in the plane, is up to 0.23 C/m² in size, with the film's normal along (x, y, z) = (−0.33, 0.91, −0.25). With that normal, e₃₁,f is +0.23 C/m² for a stretch along (x, y, z) = (0.77, 0.11, −0.63), against +0.04 for one across that. Of the +0.23, +0.06 comes from the electrons with the atoms held, and +0.17 from the atoms' shifts. The harvesting figure e₃₁,f²/ε is up to 0.37 GPa, with the normal along (x, y, z) = (0.38, −0.88, 0.29), where the film's relative permittivity is 16.1.", "In size, the largest longitudinal d is 1.9 pC/N, along (x, y, z) = (0.94, 0.30, 0.17). The largest voltage coefficient g of a plate with electrodes on its faces, which is d over the free crystal's permittivity, both along its normal, is 14.4 mV m/N, along (x, y, z) = (0.95, 0.27, 0.17). The largest shear coefficient of any cut is 4.2 pC/N in size, with the field along (x, y, z) = (0.86, −0.50, 0.12), and the shear in a plane that contains the field. The hydrostatic coefficient, which is the polarisation that an equal pressure on all sides gives, is 0.2 pC/N in size."]}, "run_times": {"this_property": ["r²SCAN DFPT Γ-point phonons, permittivity and Born charges with their ground state (38 atoms, 16 k-points, further k-points of its own for the field's response): 9.2 min on 16 vCPUs (Intel Xeon).", "r²SCAN single point with Berry-phase polarisation, 13 runs (38 atoms, 50 k-points): 19 to 58 s each on 16 vCPUs, summing to 9.8 min.", "Together these used 5.1 vCPU-hours."]}}